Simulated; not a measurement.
{"formula": "Co4NiAl5", "space_group": "P4/mmm", "property": "relaxed structure and formation energy", "method": {"name": "r²SCAN", "program": "dft", "known_error": "On magnetic metals in our tests, it missed measured formation enthalpies by 0.08 eV per atom and volumes by 2% on average. Its competing phases and elements may have used any of our builds. Put on one zero, their energies agreed within 0.13 meV per atom in nine of ten, but about one magnetic run in fifty ended in another state."}, "notes": ["A learned potential took the relaxation's first steps, and DFT finished it. No distortion of lower symmetry was looked for, except any that an order of spins or orbitals brings, so the crystal may be unstable against one.", "The hull is built from a list of measured and predicted phases of these elements, in the same method. Most of those were relaxed by a learned potential and then loosely by DFT, which in a few left the potential's cell as it was.", "In our tests the cohesive energies of 22 transition metals missed by 0.4 eV per atom on average, and a compound carries its elements' errors in proportion.", "The states at the Fermi level are averaged over about 0.1 eV.", "A label such as Co1 counts that element's sites, in the structure's order.", "The formation energy is relative to ferromagnetic fcc Co (lower in r²SCAN than its usual form), ferromagnetic fcc Ni and fcc Al.", "Our list of phases has no other structure of this formula, so none was compared.", "r²SCAN puts the magnetic metals Cr, Fe and Co too low in energy beside many of their compounds, so one that has been made can seem unstable, most of all where that element is among its competing phases. In our tests, the formation energies of CoSb, Co₂P, Zr₂Co, HfCo₂, FeGe, FeSi and Cr₃Si lay about 0.1 to 0.2 eV per atom above measured ones, but those of Pt's alloys with Cr or Fe (CrPt₃, FePt, FePt₃ and Fe₃Pt) lay about as far below.", "r²SCAN can give a metal moments that are too large, or that the real one lacks, and can choose the wrong order."], "caution": "Some of these results are doubtful; see the notes after them.", "values": {"formation_energy_eV_per_atom": -0.563, "energy_above_hull_meV_per_atom": 4, "cohesive_energy_eV_per_atom": 4.72, "band_gap_eV": 0.0, "states_at_fermi_level_per_eV_per_atom": 0.3, "unenhanced_sommerfeld_coefficient_mJ_per_K2_per_mol_of_atoms": 0.7, "density_g_per_cm3": 6.22, "volume_Å3_per_atom": 11.47, "magnetic_order": "antiferromagnetic", "kind_of_order_is_decided_in_this_method": true, "net_moment_μB_per_formula_unit": 0.0, "dimensions_of_bonding": 3, "is_polar": false, "nearest_neighbours_Å": {"Co–Al": 2.44, "Ni–Al": 2.48}, "neighbours": {"Co1": "8 Al (4 at 2.44 and 4 at 2.47 Å), 1 Ni at 2.84 Å and 5 Co (4 at 2.84 and 1 at 2.85 Å)", "Co2": "8 Al at 2.46 Å and 6 Co (5 at 2.84 and 1 at 2.85 Å)", "Ni": "8 Al at 2.48 Å, 2 Co at 2.84 Å and 4 Ni at 2.84 Å", "Al1": "8 Co at 2.46 Å and 6 Al (2 at 2.83 and 4 at 2.84 Å)", "Al2": "4 Co at 2.44 Å, 4 Ni at 2.48 Å and 6 Al (1 at 2.83, 4 at 2.84 and 1 at 2.90 Å)", "Al3": "8 Co (4 at 2.46 and 4 at 2.47 Å) and 6 Al (2 at 2.83 and 4 at 2.84 Å)"}, "lowest_mixture_of_other_formulas": [{"formula": "CoAl", "space_group": "Pm-3m", "share_of_atoms": 0.6, "formation_energy_eV_per_atom": -0.537, "structure_is_from": "the Materials Project"}, {"formula": "CoNiAl2", "space_group": "Fm-3m", "share_of_atoms": 0.4, "formation_energy_eV_per_atom": -0.613, "structure_is_by_analogy": true}], "energy_above_that_mixture_meV_per_atom": 4}, "structure": {"cell": {"a": 2.841, "c": 14.212}, "sites": [["Co", "2g", 0, 0, 0.1998], ["Co", "2g", 0, 0, 0.4002], ["Ni", "1a", 0, 0, 0], ["Al", "1d", 0.5, 0.5, 0.5], ["Al", "2h", 0.5, 0.5, 0.1021], ["Al", "2h", 0.5, 0.5, 0.3009]], "relaxed_in": "r²SCAN", "before_relaxation": {"source": "a calculated one from the Alexandria database", "space_group": "P4/mmm", "cell": {"a": 2.836, "c": 14.572}, "sites": [["Co", "2g", 0, 0, 0.2027], ["Co", "2g", 0, 0, 0.4013], ["Ni", "1a", 0, 0, 0], ["Al", "1d", 0.5, 0.5, 0.5], ["Al", "2h", 0.5, 0.5, 0.1028], ["Al", "2h", 0.5, 0.5, 0.3017]]}}, "notes_on_the_results": {"notes": ["The relaxed crystal is itself among the listed phases, one from Alexandria.", "In its magnetic order, a distortion strains the crystal by up to 1.1%, which is averaged out in the structure that is given.", "Its electrons could fill whole bands, but these overlap the next by at least 0.98 eV."]}, "run_times": {"relaxation_and_ground_state": ["The learned potential PET-OMat, first guess at the structure, which DFT may not use (10 atoms): 10 s on 4 vCPUs (AMD EPYC).", "r²SCAN single point, 6 runs (10 atoms): from 7 s (392 k-points, light settings) to 54 s (392 k-points, spin-polarised, light settings) on 4 vCPUs (AMD EPYC), summing to 1.7 min.", "r²SCAN single point, 13 runs (spin-polarised): from 9 s (20 atoms, 196 k-points, light settings) to 34 s (20 atoms, 420 k-points) on 16 vCPUs (AMD EPYC), summing to 3.5 min.", "r²SCAN relaxation, 7 runs (spin-polarised): from 11 s (10 atoms, 324 k-points, 6 steps) to 30 s (20 atoms, 420 k-points, 4 steps) on 16 vCPUs (AMD EPYC), summing to 2.1 min.", "r²SCAN single point, 2 runs (20 atoms, spin-polarised, light settings): 20 s (200 k-points) and 3.0 min (196 k-points) on 16 vCPUs.", "r²SCAN single point with band energies (20 atoms, 420 k-points, bands at 196 k-points, spin-polarised): 40 s on 16 vCPUs (AMD EPYC).", "Together these used 2.7 vCPU-hours."]}}